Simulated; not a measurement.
{"formula": "BaFe2P2", "space_group": "I4/mmm", "property": "shifts of the vibrations at Γ with pressure", "method": {"name": "harmonic modes at Γ, from force constants by displacements in r²SCAN, in cells with 2% less and more volume, with the shape and atoms relaxed, in the same magnetic order", "program": "The DFT code, with our own scripts for the modes and their slopes", "known_error": "In our only test on a metal, Sb, the slope was nearly twice the measured one, while in 14 insulators without moments, half of 62 measured slopes, all under 10 cm⁻¹ per GPa, were met within 0.4."}, "notes": ["A Grüneisen parameter is −d ln ν/d ln V, and a slope is that times the frequency over the bulk modulus, both at zero pressure and 0 K.", "In our tests, two codes' Grüneisen parameters differed by up to 0.15 for lines above 170 cm⁻¹, and mostly by up to 0.4 for those from 90 to 150, and none under 90 was compared. For a line near 90 cm⁻¹ that pressure softens fast, they were −5.9 and −4.4.", "In our tests on 20 non-magnetic metals in r²SCAN, 1.5 times the k-points along each axis changed the highest line's Grüneisen parameter by 3% or less in 18, and by 10 and 14% in the other two.", "The magnetic order lowers the symmetry, and so splits some lines. Their means are given.", "The k-points can move a metal's low modes far: in our tests a denser mesh raised one by half in one metal, and made a large imaginary one real in another.", "The remaining notes are on the crystal's structure and ground state.", "In square sheets of Fe in tetrahedra, r²SCAN gives moments that are too large, and often a gap. Real crystals with such sheets are mostly metals, with smaller moments or, as in FeSe and LiFeAs, no magnetic order.", "r²SCAN can give a metal moments that are too large, or that the real one lacks, and can choose the wrong order."], "caution": "Some of these results are doubtful; see the notes after them.", "structure": {"cell": {"a": 3.899, "c": 12.69}, "sites": [["Ba", "2a", 0, 0, 0], ["Fe", "4d", 0, 0.5, 0.25], ["P", "4e", 0, 0, 0.3472]], "relaxed_in": "r²SCAN", "starting_structure": "a measured one from the Crystallography Open Database"}, "values": {"highest_mode_slope_cm-1_per_GPa": 7.1, "highest_mode_gruneisen_parameter": 1.28, "least_gruneisen_parameter_of_modes_from_50_cm-1": 0.51, "modes": [{"frequency_cm-1": 93, "symmetry": "Eu", "allowed_in": "infrared", "gruneisen_parameter": 2.6, "slope_cm-1_per_GPa": 3.8, "kinetic_energy_and_motion": "Ba 56%, Fe 32%"}, {"frequency_cm-1": 116, "symmetry": "A2u", "allowed_in": "infrared", "gruneisen_parameter": 2.6, "slope_cm-1_per_GPa": 4.7, "kinetic_energy_and_motion": "Ba 56%, Fe 27%, P 18%"}, {"frequency_cm-1": 169, "symmetry": "Eg", "allowed_in": "Raman", "gruneisen_parameter": 1.3, "slope_cm-1_per_GPa": 3.6, "kinetic_energy_and_motion": "Fe 63%, P 37%"}, {"frequency_cm-1": 217, "symmetry": "B1g", "allowed_in": "Raman", "gruneisen_parameter": 1.22, "slope_cm-1_per_GPa": 4.2, "kinetic_energy_and_motion": "Fe 100%"}, {"frequency_cm-1": 275, "symmetry": "A1g", "allowed_in": "Raman", "gruneisen_parameter": 0.51, "slope_cm-1_per_GPa": 2.2, "kinetic_energy_and_motion": "P 100%"}, {"frequency_cm-1": 325, "symmetry": "A2u", "allowed_in": "infrared", "gruneisen_parameter": 1.19, "slope_cm-1_per_GPa": 6.2, "kinetic_energy_and_motion": "P 62%, Fe 37%; stretches Fe–P"}, {"frequency_cm-1": 337, "symmetry": "Eu", "allowed_in": "infrared", "gruneisen_parameter": 1.33, "slope_cm-1_per_GPa": 7.1, "kinetic_energy_and_motion": "P 68%, Fe 32%; stretches Fe–P"}, {"frequency_cm-1": 348, "symmetry": "Eg", "allowed_in": "Raman", "gruneisen_parameter": 1.28, "slope_cm-1_per_GPa": 7.1, "kinetic_energy_and_motion": "P 63%, Fe 37%; stretches Fe–P"}], "bulk_modulus_GPa": 63, "percent_change_of_axes_for_1_percent_of_volume": {"a": 0.31, "c": 0.39}}, "ground_state": {"method": "r²SCAN", "program": "dft", "energy_above_hull_meV_per_atom": 0, "magnetic_order": "antiferromagnetic"}, "notes_on_the_results": {"notes": ["In frozen waves, with the same functional and other k-points, the mode nearest to the one at 169 cm⁻¹ lies at 196, so that frequency is doubtful.", "If it's really a metal, free electrons largely hide the infrared lines.", "A separate calculation of its harmonic spectrum, by frozen waves, found no imaginary mode at its own wavevectors.", "The remaining notes are on the crystal's structure and ground state.", "Its volume ends 5% larger than in the measured structure from which it began, which is beyond the usual error.", "In its magnetic order, a distortion strains the crystal by up to 1.8%, which is averaged out in the structure that is given."]}, "run_times": {"this_property": ["r²SCAN relaxation in a fixed cell, 6 runs (10 atoms, 504 k-points, spin-polarised): from 12 s (1 step) to 19 s (3 steps) on 16 vCPUs (AMD EPYC), summing to 92 s.", "r²SCAN finite-difference Γ-point phonons with their ground state, 3 runs (10 atoms, 504 k-points, spin-polarised): 9.2 to 12 min each on 16 vCPUs (AMD EPYC), summing to 31 min.", "Together these used 8.7 vCPU-hours."]}}